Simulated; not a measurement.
{"formula": "Sr2(CN2)Cl2", "space_group": "C2/m", "property": "point defect", "of": {"defect": "Cl vacancy"}, "method": {"name": "r²SCAN supercell at one k-point, searched from several starting structures in PBEsol, corrected for its size, and set against HSE06's band edges", "program": "VASP 6.6.1, with our DFT code for the band edges and the permittivity, and pydefect 0.10.1 for the correction", "known_error": "Seven anion vacancies' levels were 0.6 eV from measured ones on average; formation energies were 0.5 eV off for Schottky and Frenkel pairs, nearly all in halides, and a like calculation of neutral oxygen vacancies was 0.8 eV off."}, "notes": ["Charges from +1 to −3 were calculated, in a supercell of 56 atoms whose images lie 11.2 Å apart. There, at one mean-value k-point, away from Γ, VASP relaxed 13 defect structures with PBEsol, and then, with r²SCAN, the best at each charge that the defect held. A relaxation stops, often at its first step in the second functional, once it is predicted to gain under 4 meV more in the first or 8 meV in the second, and that gain is counted. One that runs out of steps may have up to 50 meV left. The size correction (after Kumagai and Oba) uses a static permittivity of 6.3 to 7.9 by axis.", "The remaining notes are on the crystal's structure and ground state.", "The gap in r²SCAN is typically 20 to 30% too narrow, by our tests."], "values": {"host_band_gap_eV": 5.46, "stable_charges": [1, 0, -1], "transition_levels": [{"charges": "+1/0", "above_valence_band_eV": 3.69, "below_conduction_band_eV": 1.78}, {"charges": "0/-1", "above_valence_band_eV": 4.79, "below_conduction_band_eV": 0.68}], "formation_energy_with_fermi_level_at_valence_band_top_eV": {"+1": -3.06, "0": 0.63, "-1": 5.41, "-2": 11.11, "-3": 16.62}, "formation_energy_with_fermi_level_in_mid_gap_eV": -0.33, "growth_for_these_energies": {"favours_the_defect": "most", "chemical_potentials_from_elements_at_0_K_eV": {"Cl": -4.22}, "in_equilibrium_with": ["solid SrCN₂ from the Materials Project", "solid Sr₃C₃Cl₂ (structure by analogy)", "solid Sr₂NCl from the Materials Project"]}, "opposite_growth": {"chemical_potentials_from_elements_at_0_K_eV": {"Cl": -3.21}, "in_equilibrium_with": ["elemental C", "N₂ gas at 1000 K and 1 bar", "solid SrCl₂ from the Materials Project"], "adds_to_formation_energy_eV": 1.0}, "unpaired_electrons": {"+1": 0, "0": 1, "-1": 0}, "capture_of_a_carrier": {"charge_before": 0, "captures": "hole", "zero_phonon_line_eV": 3.68, "relaxation_energy_eV": 1.04, "mean_phonon_energy_meV": 28, "huang_rhys_factor": 37.6, "classical_barrier_to_nonradiative_capture_eV": 1.68, "emission_peak_if_radiative_eV": 2.65, "emission_width_at_300_K_eV": 0.57}}, "structure": {"cell": {"a": 9.655, "b": 4.267, "c": 7.275, "beta": 97.98}, "sites": [["Sr", "4i", 0.3179, 0, 0.2284], ["C", "2a", 0, 0, 0], ["N", "4i", 0.1151, 0, 0.946], ["Cl", "4i", 0.37, 0, 0.6488]], "relaxed_in": "r²SCAN", "starting_structure": "a measured one from the Crystallography Open Database"}, "ground_state": {"method": "r²SCAN", "program": "our DFT code", "energy_above_hull_meV_per_atom": 0, "magnetic_order": "none"}, "notes_on_the_results": {"notes": ["Aligned by the mean electrostatic potential, HSE06's valence-band top lies 0.54 eV below r²SCAN's, and its conduction-band bottom 0.16 eV above r²SCAN's, whose gap is 4.76 eV with the supercell's settings. Unless it is said below, a deep level stays put while those edges move, so its depth changes by that edge's shift.", "At a charge of +1, its 4 nearest Sr (at first 3.02 Å away) move about 0.2 Å outwards, its 2 nearest C (at first 3.43 Å away) move about 0.1 Å inwards, its 5 nearest N (at first 3.49 to 3.66 Å away) move about 0.05 Å inwards, and its 3 nearest Cl (at first 3.53 to 3.64 Å away) move about 0.25 Å inwards. At a charge of 0, with one unpaired electron and 57% of the atoms' spin on four Sr, its 4 nearest Sr (at first 3.02 Å away) move about 0.05 Å inwards, its 2 nearest C (at first 3.43 Å away) move by under 0.05 Å on average, its 5 nearest N (at first 3.49 to 3.66 Å away) move by under 0.05 Å on average, and its 3 nearest Cl (at first 3.53 to 3.64 Å away) move about 0.05 Å inwards. At a charge of −1, its 4 nearest Sr (at first 3.02 Å away) move about 0.15 Å inwards, its 2 nearest C (at first 3.43 Å away) move about 0.05 Å outwards, its 5 nearest N (at first 3.49 to 3.66 Å away) move about 0.05 Å outwards, and its 3 nearest Cl (at first 3.53 to 3.64 Å away) move about 0.1 Å outwards.", "At a charge of −3 it or the atoms near it can rearrange, but the best such structure that was found misses being stable by 0.28 eV where it comes nearest: its 4 nearest Sr (at first 3.02 Å away) move by up to 0.1 Å outwards and 0.2 Å inwards, its 2 nearest C (at first 3.43 Å away) move about 0.05 Å outwards, its 5 nearest N (at first 3.49 to 3.66 Å away) move about 0.05 Å outwards, and its 3 nearest Cl (at first 3.53 to 3.64 Å away) move about 0.1 Å outwards.", "At a charge of 0 the defect can capture a hole from the valence-band top, which frees 3.68 eV. The atoms then move, by 5.2 amu^½ Å in mass-weighted distance, and give 1.04 eV to phonons, so the emission peaks at 2.65 eV. Of that relaxation, 0.40 eV is the correction for the cell's size, mostly for the ions' polarisation beyond it. The motion and its forces are only those within the cell. By the forces that set off that motion, the phonons' mean energy is 28 meV, and so the Huang–Rhys factor is 38. That makes the band 0.40 eV wide at half its height in the cold, and 0.57 eV at 300 K. The two states' parabolas cross 1.7 eV up, which is the classical barrier to capture without light. Any error in HSE06's gap passes into these energies. Stiff modes rule the phonons' mean energy, so the Huang–Rhys factor is a lower bound. The hole is taken from its band's edge, though by this method it first traps itself in this crystal, by 0.67 eV, which would lower the zero-phonon line by as much. In our tests in GaN, this method's emission peaks were 0.15 to 0.9 eV too low.", "Cl₂ and N₂ are taken as no richer than at 1000 K and 1 bar, and all else is at 0 K. With the Fermi level less than 3.06 eV above the valence-band top, or less than 0.05 eV below the conduction-band bottom, its energy is below zero, so it would form until it had pushed the Fermi level back.", "The size correction reaches 1.9 eV, so the energy at a charge of −3 is less sure. By this method, the last electron at a charge of −1 is bound hardly more deeply, if at all, than one that traps itself in the perfect crystal, which gains 0.72 eV with its self-interaction avoided. So it may belong or pass to the host, and that charge may not be stable. HSE06 often makes so wide a gap too narrow, by a few tenths of an eV or, in the widest, by over 2 eV, so levels may lie further from one edge or both than is given, and one just inside the true gap may be missed. The edges' error also passes into the formation energies of charged states, and of those with a shallow or localised carrier."]}, "run_times": {"this_property": ["Our DFT code, r²SCAN single point (7 atoms, 72 k-points): 5 s on 4 vCPUs (AMD EPYC).", "Our DFT code, HSE06 single point with band energies (7 atoms, 36 k-points, bands at 3 k-points): 30 s on 16 vCPUs (Intel Xeon).", "Our DFT code, r²SCAN single point with band energies (7 atoms, 162 k-points, bands at 4 k-points): 5 s on 4 vCPUs (AMD EPYC).", "Our DFT code, r²SCAN DFPT Γ-point phonons, permittivity and Born charges with their ground state (7 atoms, 72 k-points, further k-points of its own for the field's response): 8 s on 16 vCPUs (AMD EPYC).", "pydefect, finite-size charge corrections, 17 runs: 1 to 4 s each on 4 vCPUs (AMD EPYC), summing to 35 s.", "Its runs, timed or not, include those on the perfect crystal, and any on an element, but not those behind its hull of competing phases."]}}